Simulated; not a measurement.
{"formula": "La2NiPt3Sn4", "space_group": "P-4m2", "property": "electric field gradients and quadrupole couplings", "method": {"name": "r²SCAN", "program": "our DFT code", "known_error": "In our tests on 74 crystals, 83 quadrupole couplings of various elements lay typically 10% from the measured ones, and within 25% four times in five, though small ones can be far off."}, "notes": ["The gradients are for atoms at rest. Vzz is the tensor's principal value of largest size. A coupling is the size of eQVzz/h, for the isotope's tabulated quadrupole moment Q (Stone, IAEA, INDC(NDS)-0833, 2021). A site's number counts its element's sites in the structure's order. The gradients are calculated with harder PAW data than usual, which can change the gradients at elements other than Pt by about a tenth.", "Spin–orbit coupling is left out, which can move the gradients at and beside Pt and Sn. In our tests it moved some heavy elements' by next to nothing, and Bi's in Bi₂Se₃ by over half."], "caution": "Some of these results are doubtful; see the notes after them.", "values": {"sites": {"La": {"Vzz_1e21_V_per_m2": 4.38, "asymmetry": 0.26, "isotope": "139La", "quadrupole_coupling_size_MHz": 21.8, "highest_NQR_line_MHz": 4.64}, "Ni": {"Vzz_1e21_V_per_m2": null}, "Sn1": {"Vzz_1e21_V_per_m2": -10.6, "asymmetry": 0.0}, "Sn2": {"Vzz_1e21_V_per_m2": -10.9, "asymmetry": 0.0}, "Sn3": {"Vzz_1e21_V_per_m2": -1.51, "asymmetry": 0.17}}}, "structure": {"cell": {"a": 4.578, "c": 10.624}, "sites": [["La", "2g", 0, 0.5, 0.2407], ["Ni", "1a", 0, 0, 0], ["Pt", "1b", 0.5, 0.5, 0], ["Pt", "2g", 0, 0.5, 0.6313], ["Sn", "1c", 0.5, 0.5, 0.5], ["Sn", "1d", 0, 0, 0.5], ["Sn", "2g", 0, 0.5, 0.8791]], "relaxed_in": "r²SCAN", "starting_structure": "a calculated one from the Alexandria database"}, "ground_state": {"method": "r²SCAN", "program": "our DFT code", "energy_above_hull_meV_per_atom": 19, "magnetic_order": "none"}, "notes_on_the_results": {"notes": ["In 10²¹ V/m², Vzz comes out as +0.28 (asymmetry 0.00) at Ni. That isn't given as a value, since it changes much with the k-points.", "At Pt1, a coarser mesh of k-points changes the gradient by 16%.", "At Pt2, a coarser mesh of k-points changes the gradient by 11%.", "By Löwdin's projections, Pt1's d orbitals hold 9.09 electrons, and dxy + dx²−y² − (dxz + dyz)/2 − dz² is 0.00, with z along the axis of Vzz; Pt2's d orbitals hold 9.06 electrons, and dxy + dx²−y² − (dxz + dyz)/2 − dz² is −0.05, with z along the axis of Vzz. These counts move charge from anions to cations, so they compare only between sites with like neighbours, and to about 0.03 electron. A positive imbalance makes Vzz more positive, but uneven p orbitals, which aren't counted, often outweigh it.", "The gradient at Pt1 and Pt2 is what is left of large parts that cancel. In our repeats of gradients over 0.3 × 10²¹ V/m² that passed our other checks, our DFT code's and VASP's sizes differed by over a quarter at 3 of 36 sites of Pd and 12 of 55 of Pt.", "At La, Sn1, Sn2 and Sn3, a coarser mesh of k-points may change the gradient by up to a quarter, or by 0.04 × 10²¹ V/m² where it is small.", "Where the asymmetry is near 1, Vzz's sign and axis say little."]}, "run_times": {"this_property": ["Our DFT code, r²SCAN single point with electric field gradients (10 atoms, 1,800 k-points, 800 eV cutoff): 1.9 min on 16 vCPUs (AMD EPYC).", "Our DFT code, r²SCAN single point with electric field gradients (10 atoms, 784 k-points, 800 eV cutoff): 3.2 min on 4 vCPUs (AMD EPYC).", "Our DFT code, r²SCAN single point (10 atoms, 384 k-points): 61 s on 4 vCPUs (AMD EPYC).", "Together these used 46 vCPU-minutes."]}}